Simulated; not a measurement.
{"formula": "NaTlTcBr6", "space_group": "P-31c", "property": "orbital make-up of the electronic states", "method": {"name": "r²SCAN+rVV10, with Löwdin's projections of the states", "program": "our DFT code", "known_error": "In our tests on 61 crystals, our DFT code and VASP agreed within 0.05 eV on a centre and 1 point on a share nine times in ten, but another choice of orbitals often changes a share by 10 to 60% of itself, and typically moves a centre by 0.1 eV, or by 0.3 for an early metal's d and 0.7 for a metal's p."}, "notes": ["Our DFT code projects the states on free atoms' orbitals, made orthogonal by Löwdin's method, and our own script averages over energy, so counts and shares are approximate.", "A shell's centre is the mean energy of the middle 80% of its filled states, over all its element's atoms, and its marks are the means around their 10% and 90% points. Its count includes its share of the bonds, so a formally empty shell has one too.", "Energies are from the valence-band top, and states are counted down to −12 eV, or −17 for Tl 6s, Tl 6p and Br 4p. A shell may have gaps between its marks, so its centre is a mean and needn't be a level. Weight in a distant band can pull a mark far out, and the centre too.", "The shares of the highest filled and the lowest empty state are means over any states that are degenerate with them. Those within 0.3 eV can differ, since a flatter band nearby can outweigh that state.", "The rest of the states lies in shells that aren't named, such as most elements' outer s, or in no orbital, as between the atoms. Most metals' empty p shells aren't projected on, so their neighbours' counts and shares take in part of that weight.", "These states are calculated without spin–orbit coupling, which would split Br 4p and Tl 6p.", "The remaining notes are on the crystal's structure and ground state.", "Without a U, the gap in r²SCAN+rVV10 of a compound with moments on an open d shell can be several times too narrow.", "r²SCAN+rVV10 can choose the wrong magnetic order, or give one to a crystal that really has none."], "values": {"filled_shells": {"Tl 6s": {"electrons_per_atom": 1.9, "centre_eV": -3.65, "lower_mark_eV": -5.2, "upper_mark_eV": -0.4}, "Tl 6p": {"electrons_per_atom": 0.8, "centre_eV": null, "lower_mark_eV": null, "upper_mark_eV": -1.3}, "Tc 4d": {"electrons_per_atom": 5.3, "centre_eV": -3.11, "lower_mark_eV": -4.2, "upper_mark_eV": -0.7}, "Br 4p": {"electrons_per_atom": 5.4, "centre_eV": -2.15, "lower_mark_eV": -4.1, "upper_mark_eV": -0.8}}, "shares_within_0.3_eV_of_the_valence_band_top_percent": {"Br 4p": 67, "Tl 6s": 21, "Tc 4d": 10, "the rest": 1}, "shares_within_0.3_eV_of_the_conduction_band_bottom_percent": {"Tc 4d": 77, "Br 4p": 18, "Tl 6p": 2, "the rest": 2}, "shares_of_the_highest_filled_state_percent": {"Br 4p": 73, "Tl 6s": 26, "the rest": 1}, "shares_of_the_lowest_empty_state_percent": {"Tc 4d": 80, "Br 4p": 14, "Tl 6p": 4, "the rest": 3}}, "structure": {"cell": {"a": 7.195, "c": 12.987}, "sites": [["Na", "2c", "1/3", "2/3", 0.25], ["Tl", "2b", 0, 0, 0], ["Tc", "2d", "2/3", "1/3", 0.25], ["Br", "12i", 0.041, 0.391, 0.6363]], "relaxed_in": "r²SCAN+rVV10", "starting_structure": "a calculated one from the Alexandria database"}, "ground_state": {"method": "r²SCAN+rVV10", "program": "our DFT code", "energy_above_hull_meV_per_atom": 51, "magnetic_order": "antiferromagnetic"}, "notes_on_the_results": {"notes": ["Part of Tl 6p lies far down, among the s bands, which pull its lower mark down to −14.5 eV, and can pull its centre too, which comes out at −4.99 eV, so neither is given as a value."]}, "run_times": {"this_property": ["Our DFT code, r²SCAN+rVV10 single point with density of states (36 atoms, 36 k-points, 200-point k-mesh for the density of states, spin-polarised): 4.3 min on 16 vCPUs (Intel Xeon)."]}}